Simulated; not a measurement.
{"formula": "C20H10BF2N3S4", "space_group": "P-1", "property": "point defect", "of": {"defect": "O on F's site", "site": ["F", "2i", 0.403, 0.7764, 0.1278]}, "method": {"name": "DD-RSH-CAM supercell at one k-point, with the atoms held where r²SCAN+rVV10 left them after a search in PBEsol, and corrected for its size", "program": "VASP 6.6.1, with our DFT code for the band gap and the permittivities, and pydefect 0.10.1 for the correction", "known_error": "Four deep acceptors' levels were 0.4 to 1.2 eV deeper than measured."}, "notes": ["Only the nearest neighbours are listed, so longer bonds may be left out.", "In our tests on seven alkali halides, DD-RSH-CAM's gap was within 0.45 eV of the measured one in five, and 0.8 and 1.3 eV too wide in the two fluorides. So this gap may be too wide, and levels may lie nearer one edge or both than is given."], "caution": "Some of these results are doubtful; see the notes after them.", "values": {"host_band_gap_eV": 3.49, "stable_charges": [0, -1], "transition_levels": [{"charges": "0/-1", "above_valence_band_eV": null, "below_conduction_band_eV": null}]}, "structure": {"cell": {"a": 7.409, "b": 11.928, "c": 11.904, "alpha": 64.96, "beta": 84.01, "gamma": 77.34}, "sites": [["C", "2i", 0.049, 0.4396, 0.2525], ["C", "2i", 0.0779, 0.3853, 0.1658], ["C", "2i", 0.1231, 0.293, 0.0117], ["C", "2i", 0.2055, 0.4762, 0.2662], ["C", "2i", 0.2123, 0.9823, 0.7259], ["C", "2i", 0.2243, 0.1115, 0.6675], ["C", "2i", 0.2325, 0.5267, 0.3531], ["C", "2i", 0.2409, 0.3395, 0.5668], ["C", "2i", 0.2458, 0.4682, 0.4829], ["C", "2i", 0.2586, 0.9805, 0.2328], ["C", "2i", 0.2553, 0.3805, 0.1131], ["C", "2i", 0.2627, 0.931, 0.8476], ["C", "2i", 0.2793, 0.6564, 0.4268], ["C", "2i", 0.2842, 0.0379, 0.3081], ["C", "2i", 0.2887, 0.7834, 0.4037], ["C", "2i", 0.2813, 0.328, 0.0245], ["C", "2i", 0.2809, 0.1565, 0.7462], ["C", "2i", 0.2877, 0.2857, 0.69], ["C", "2i", 0.3149, 0.9636, 0.4339], ["C", "2i", 0.3161, 0.835, 0.4837], ["H", "2i", 0.0777, 0.5492, 0.6955], ["H", "2i", 0.0991, 0.2519, 0.9507], ["H", "2i", 0.1664, 0.9295, 0.6833], ["H", "2i", 0.2341, 0.0318, 0.1343], ["H", "2i", 0.2686, 0.8353, 0.9155], ["H", "2i", 0.2817, 0.1383, 0.2683], ["H", "2i", 0.3286, 0.3388, 0.7342], ["H", "2i", 0.3384, 0.0067, 0.4935], ["H", "2i", 0.34, 0.7749, 0.5811], ["H", "2i", 0.4074, 0.3165, 0.9728], ["B", "2i", 0.2491, 0.7742, 0.205], ["N", "2i", 0.2558, 0.6471, 0.3195], ["N", "2i", 0.2621, 0.8568, 0.2806], ["N", "2i", 0.2751, 0.5518, 0.5272], ["S", "2i", 0.0567, 0.6759, 0.8946], ["S", "2i", 0.1838, 0.2305, 0.5207], ["S", "2i", 0.324, 0.0375, 0.8917], ["S", "2i", 0.3892, 0.4442, 0.1715], ["F", "2i", 0.0902, 0.8173, 0.1383], ["F", "2i", 0.403, 0.7764, 0.1278]], "relaxed_in": "r²SCAN+rVV10", "starting_structure": "a measured one from the Crystallography Open Database"}, "ground_state": {"method": "r²SCAN+rVV10", "program": "our DFT code", "energy_above_hull_meV_per_atom": 246, "magnetic_order": "none"}, "notes_on_the_results": {"notes": ["Charges from +1 to −1 were calculated, in a supercell of 160 atoms whose images lie 12.6 Å apart. There, at one mean-value k-point, away from Γ, VASP relaxed ten defect structures with PBEsol, and then, with r²SCAN+rVV10, the best at each charge that the defect held. A relaxation stops, often at its first step in the second functional, once it is predicted to gain under 4 meV more in the first or 8 meV in the second, and that gain is counted. One that runs out of steps may have up to 50 meV left. The size correction (after Kumagai and Oba) uses a static permittivity of 3.0 to 4.6 by axis. Of two sites it is on the one that is lowest at a charge of −1, by 0.16 eV in PBEsol. Its other charges were started only there, and on another site its levels may differ.", "VASP then ran DD-RSH-CAM on three of the defect's structures and on the perfect cell, with the atoms held. Those are the states that were stable in r²SCAN or might become so, and the hybrid hasn't tested any other charge. The valence-band top is the perfect cell's highest level, moved by r²SCAN's step from its k-point to the true top, and the gap of 3.5 eV is DD-RSH-CAM's by our DFT code. DD-RSH-CAM's share of exact exchange falls from 100% at short range to 29% at long range, which is the inverse of the crystal's electronic permittivity, and is half way between at 0.4 Å.", "A carrier that is widely spread in r²SCAN isn't shown to be localised in the hybrid. In so small a cell its exchange with itself and the size correction then make its level too deep, so that isn't settled. In our tests such acceptors came out 0.15 to 0.35 eV deeper than measured.", "As the Fermi level rises through the gap, the defect's charge goes from 0 to −1. (0/−1) isn't settled, and came out 1.21 eV above the valence-band top and 2.28 eV below the conduction-band bottom. No positive state was found to be stable in the gap (though the crossing (+1/0) lies only 0.02 eV inside the valence band).", "Counting from the valence-band top, the study from r²SCAN+rVV10's energies, in HSE06's gap of 2.4 eV, has (0/−1) at 0.59 eV. That puts (0/−1) 1.81 eV below HSE06's conduction-band bottom.", "At a charge of −1, it has 1 B at 1.32 Å, where F had 1 B at 1.39 Å. At a charge of 0, with one unpaired electron and 60% of the atoms' spin on six C and one N, it has 1 B at 1.32 Å, where F had 1 B at 1.39 Å.", "At a charge of +1, DD-RSH-CAM leaves a force of 1.3 eV/Å, net of any in the perfect cell, on an atom of a localised state that misses being stable by 0.02 eV, so that state might gain up to some tenths of an eV by relaxing.", "The remaining notes are on the crystal's structure and ground state.", "In our tests on crystals of molecules, so narrow a gap in r²SCAN+rVV10 was typically 25 to 40% narrower than HSE06's, which may itself be too narrow."]}, "run_times": {"this_property": ["Our DFT code, r²SCAN DFPT permittivity and Born charges with their ground state (80 atoms, 24 k-points, further k-points of its own for the field's response): 2.3 min on 16 vCPUs (Intel Xeon).", "Our DFT code, RPA@r²SCAN dielectric matrix at one q-point with its ground state (80 atoms, 2 k-points, 3,879 empty bands, 100 eV screening cutoff): 12 min on 16 vCPUs (Intel Xeon).", "Our DFT code, DD-RSH-CAM single point (80 atoms, 8 k-points): 4.1 min on 32 vCPUs (AMD EPYC).", "Our DFT code, DD-RSH-CAM's screened stand-in single point with band energies (80 atoms, 8 k-points, bands at 2 k-points): 7.9 min on 32 vCPUs (Intel Xeon).", "Our DFT code, r²SCAN single point, 2 runs (80 atoms): 18 s (45 k-points) and 25 s (12 k-points) on 16 vCPUs.", "Our DFT code, r²SCAN single point with band energies, 3 runs (80 atoms): from 16 s (24 k-points, bands at 4 k-points) to 48 s (12 k-points, bands at 45 k-points) on 16 vCPUs, summing to 1.7 min.", "Our DFT code, HSE06 single point with band energies (80 atoms, 8 k-points, bands at 2 k-points): 6.6 min on 32 vCPUs (Intel Xeon).", "Our DFT code, r²SCAN DFPT Γ-point phonons, permittivity and Born charges with their ground state (80 atoms, 24 k-points, further k-points of its own for the field's response): 16 min on 16 vCPUs (Intel Xeon).", "pydefect, finite-size charge corrections, 11 runs: 2 to 4 s each on 4 vCPUs (AMD EPYC), summing to 28 s.", "Its runs, timed or not, include those on the perfect crystal, and the semilocal search for the defect's structures."]}}